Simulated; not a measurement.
{"series": "infrared bands: recombinative desorption, as the site's atoms change (reaction: H* + H* → H₂(g); crystal: Si; face: (001)-2×1; cover of the other sites: H; site: two neighbouring top atoms that aren't dimerised, of which only the first reacts)", "what_changes": "the site's atoms", "about": "These values are gathered from the members' own records, and the series may have further members that aren't given here. A pair of members is compared in the methods that have both. The methods disagree on it if two put it in opposite orders, each by more than any stated margin, and it's otherwise too close to tell if one is within that margin. Signs are counted likewise. A percentage is null where the mean size is within the margin. Agreement between methods doesn't show that they're right.", "quantities": [{"quantity": "the harmonic wavenumber of the mean A–H stretch of AH, after the step, in cm⁻¹", "methods_and_checks": ["Plane-wave PAW DFT on slabs in VASP 6.6.1, with each method's force constants at its own minimum, for the atoms around the named group alone. In the quantity's name, M stands for an added group's central atom, A for one of the face's own atoms other than C, N, O or a chalcogen, and Hal for a halogen. A mean is over r²SCAN+rVV10's modes of that motion, by our code's assignment, whatever their phase or intensity, so neither it nor a highest mode need be where a member's band peaks. The other methods' modes are matched to those. Anharmonicity, which these values lack, lowers a stretch of H by about 4%, or more if it's hydrogen-bonded. Against 31 measured bands of groups on semiconductors, r²SCAN+rVV10's wavenumbers (with anharmonicity for stretches of H, and otherwise harmonic) are a median 0.6% off, or 12 cm⁻¹, with 12 too high. 30 are within 6%, and the worst is 7% off. Of 23 differences of 20 cm⁻¹ or more between like bands, 23 have the right sign, and their median error is 30%. That passed our marks, which were a median of 2.5%, nine in ten within 6%, four signs in five, and differences to 50%."], "members": [{"member": "with both atoms from the first of two neighbouring top atoms that aren't dimerised (SiH–H and GeH–H)", "note": "Here it's the mean Ge–H stretch of GeH on two Si.", "r²SCAN+rVV10": 2062.0, "rev-vdW-DF2": 1973.0}, {"member": "with both atoms from the first of two neighbouring top atoms that aren't dimerised (SiH–H and SiH–H)", "note": "Here it's the mean Si–H stretch of SiH on two Si.", "r²SCAN+rVV10": 2166.0, "rev-vdW-DF2": 2088.0, "PBEsol": 2091.0}], "agreement": {"margin": 10.0, "all methods": {"on_each_member's_sign": {"agree": 2, "disagree": 0}, "on_each_pair's_order": {"agree": 1, "disagree": 0}}, "rev-vdW-DF2 against r²SCAN+rVV10": {"on_each_member's_sign": {"agree": 2, "disagree": 0}, "on_each_pair's_order": {"agree": 1, "disagree": 0}, "mean_difference": -83.5, "mean_absolute_difference_as_percent_of_the_mean_size": 3.9, "mean_absolute_difference_in_changes_between_members_as_percent_of_their_mean_size": 10.6}}}]}